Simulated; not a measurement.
{"formula": "SrY2S3", "space_group": "Immm", "property": "relaxed structure and formation energy", "method": {"name": "r²SCAN", "program": "dft", "known_error": "On compounds other than oxides and halides in our tests, it missed measured formation enthalpies by 0.06 eV per atom and volumes by 1.6% on average. Its competing phases and elements may have used any of our builds. Put on one zero, their energies agreed within 0.13 meV per atom in nine of ten, but about one magnetic run in fifty ended in another state."}, "notes": ["A learned potential took the relaxation's first steps, and DFT finished it. No distortion of lower symmetry was looked for, except any that an order of spins or orbitals brings, so the crystal may be unstable against one.", "The hull is built from a list of measured and predicted phases of these elements, in the same method. Most of those were relaxed by a learned potential and then loosely by DFT, which in a few left the potential's cell as it was.", "In our tests the cohesive energies of 22 transition metals missed by 0.4 eV per atom on average, and a compound carries its elements' errors in proportion.", "The states at the Fermi level are averaged over about 0.1 eV.", "A label such as S1 counts that element's sites, in the structure's order.", "The formation energy is relative to fcc Sr (ferromagnetic in r²SCAN, unlike the real metal; the moments lower that metal by about 8 meV per Sr atom), hcp Y (ferromagnetic in r²SCAN, unlike the real metal; the moments lower that metal by about 40 meV per Y atom) and orthorhombic S₈."], "values": {"formation_energy_eV_per_atom": -2.281, "energy_above_hull_meV_per_atom": 50, "cohesive_energy_eV_per_atom": 5.43, "band_gap_eV": 0.0, "states_at_fermi_level_per_eV_per_atom": 0.35, "unenhanced_sommerfeld_coefficient_mJ_per_K2_per_mol_of_atoms": 0.82, "density_g_per_cm3": 4.39, "volume_Å3_per_atom": 22.79, "magnetic_order": "none", "dimensions_of_bonding": 3, "is_polar": false, "nearest_neighbours_Å": {"Y–S": 2.78, "Sr–S": 2.85}, "neighbours": {"Sr": "6 S (2 at 2.85 and 4 at 2.92 Å) [SrS₆ octahedron, angles 86 to 94°]", "Y": "6 S (2 at 2.78, 2 at 2.79 and 2 at 2.85 Å) [YS₆ octahedron]", "S1": "4 Y at 2.79 Å and 2 Sr at 2.85 Å", "S2": "4 Y (2 at 2.78 and 2 at 2.85 Å) and 2 Sr at 2.92 Å"}, "shortest_distances_of_other_pairs_Å": {"Y–Y": 3.9, "Sr–Y": 3.98, "Sr–Sr": 3.99}, "lowest_mixture_of_other_formulas": [{"formula": "YS", "space_group": "Fm-3m", "share_of_atoms": 0.667, "formation_energy_eV_per_atom": -2.264, "structure_is_from": "the Materials Project"}, {"formula": "SrS", "space_group": "Fm-3m", "share_of_atoms": 0.333, "formation_energy_eV_per_atom": -2.464, "structure_is_from": "the Materials Project"}], "energy_above_that_mixture_meV_per_atom": 50}, "structure": {"cell": {"a": 3.991, "b": 5.69, "c": 12.041}, "sites": [["Sr", "2a", 0, 0, 0], ["Y", "4i", 0, 0, 0.3381], ["S", "2d", 0.5, 0, 0.5], ["S", "4j", 0.5, 0, 0.1769]], "relaxed_in": "r²SCAN", "before_relaxation": {"source": "a calculated one from the Alexandria database", "space_group": "Immm", "cell": {"a": 3.995, "b": 5.691, "c": 12.119}, "sites": [["Sr", "2a", 0, 0, 0], ["Y", "4i", 0, 0, 0.3371], ["S", "2d", 0.5, 0, 0.5], ["S", "4j", 0.5, 0, 0.1764]]}}, "notes_on_the_results": {"notes": ["Through its 6 S, Sr shares edges with 2 Sr and 10 Y, and corners with 2 Sr (Sr–S–Sr 180°) and 4 Y. Through its 6 S, Y shares edges with 5 Sr and 7 Y, and corners with 2 Sr and 4 Y (Y–S–Y 173 to 180°).", "Another structure of this formula, one from OQMD in space group P-3m1, lies 36 meV per atom below the crystal. That structure has a formation energy of −2.317 eV per atom and 22.9 Å³ per atom, and is listed with 6 atoms in its primitive cell. On its own mesh of k-points, that structure's gap is zero in r²SCAN.", "No lower state came from starting with parallel or opposed spins."]}, "run_times": {"relaxation_and_ground_state": ["The learned potential PET-MAD, first guess at the structure, which DFT may not use (6 atoms): 11 s on 4 vCPUs (Intel Xeon).", "r²SCAN single point, 11 runs: from 6 s (6 atoms, 64 k-points, spin-polarised) to 15 s (12 atoms, 120 k-points, spin-polarised, light settings) on 4 vCPUs (AMD EPYC), summing to 1.8 min.", "r²SCAN single point, 3 runs (12 atoms, spin-polarised, light settings): from 6 s to 8 s (both of those: 120 k-points) on 16 vCPUs (AMD EPYC), summing to 22 s.", "r²SCAN relaxation (6 atoms, 320 k-points, 5 steps): 7 s on 16 vCPUs (AMD EPYC).", "r²SCAN single point with band energies (6 atoms, 320 k-points, bands at 249 k-points): 8 s on 16 vCPUs (AMD EPYC).", "Together these used 18 vCPU-minutes."]}}